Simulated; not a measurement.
{"formula": "AlP2O6F", "space_group": "C2/c", "property": "spin–orbit splittings at the band edges", "method": {"name": "r²SCAN with spin–orbit coupling", "program": "dft", "known_error": "In our tests on 11 semiconductors with no atom heavier than tellurium, r²SCAN's split-off energies were typically 5% under the measured ones (in Carrier and Wei, arXiv:cond-mat/0403409), while its gaps are usually too narrow, and its spin splittings have had only one test against measurement (Sakano et al., arXiv:1205.3005)."}, "notes": ["The bands, and so the gap, were made self-consistent with spin–orbit coupling, with no atom moved.", "The crystal has an inversion, which with time reversal keeps every level twofold, so no band's spins are split.", "Coordinates of k are in the reciprocal axes of the conventional cell.", "The remaining notes are on the crystal's structure and ground state.", "The gap in r²SCAN is typically 20 to 30% too narrow, by our tests."], "structure": {"cell": {"a": 10.874, "b": 11.795, "c": 4.139, "beta": 111.33}, "sites": [["Al", "4e", 0, 0.231, 0.25], ["P", "8f", 0.237, 0.4183, 0.5657], ["O", "8f", 0.1257, 0.1187, 0.366], ["O", "8f", 0.1282, 0.3412, 0.3722], ["O", "8f", 0.2168, 0.4562, 0.9073], ["F", "4e", 0, 0.7678, 0.25]], "relaxed_in": "r²SCAN", "starting_structure": "a calculated one from the Alexandria database"}, "values": {"r²SCAN_gap_without_the_coupling_eV": 6.54, "r²SCAN_gap_with_the_coupling_eV": 6.54, "valence_top_at": "zone-boundary point k = (0, 1, 0)", "conduction_bottom_at": "Γ", "valence_spin_splitting_meV": 0, "valence_spin_splitting_coefficient_α_eV_Å": 0, "conduction_spin_splitting_meV": 0, "conduction_spin_splitting_coefficient_α_eV_Å": 0}, "ground_state": {"method": "r²SCAN", "program": "dft", "energy_above_hull_meV_per_atom": 89, "magnetic_order": "none"}, "notes_on_the_results": {"notes": ["Without the coupling, neither edge is a threefold level that lies clear of the other bands, so no split-off energy is given."]}, "run_times": {"this_property": ["r²SCAN+SOC single point with band energies (20 atoms, 36 k-points, with a search for the band edges over many further k-points): 16 s on 16 vCPUs (AMD EPYC)."]}}